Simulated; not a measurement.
{"formula": "RaMn2Cm2O7", "space_group": "I4/mmm", "property": "orbital make-up of the electronic states", "method": {"name": "r²SCAN+U (U = 1.7 eV on Mn), with Löwdin's projections of the states", "program": "our DFT code", "known_error": "In our tests on eleven compounds of Cr to Ni, VASP's U, which acts on other orbitals than our DFT code's, gave the d states 1 to 9 points more of the valence edge, in one made the lowest empty state another band's, and moved the d states' centre up by up to 0.4 eV and the anion's p down by up to 0.6 in the five where those were compared, while another choice of orbitals often changes a share by 10 to 60% of itself."}, "notes": ["Our DFT code projects the states on free atoms' orbitals, made orthogonal by Löwdin's method, and our own script averages over energy, so counts and shares are approximate.", "A shell's centre is the mean energy of the middle 80% of its filled states, over all its element's atoms, and its marks are the means around their 10% and 90% points. Its count includes its share of the bonds, so a formally empty shell has one too.", "What a shell has below the lowest energy that is counted, as in the 2s bands of N, O and F, is left out, so its count can be short.", "Energies are from the Fermi level, and states are counted down to −12 eV. A shell may have gaps between its marks, so its centre is a mean and needn't be a level. Weight in a distant band can pull a mark far out, and the centre too.", "The U lowers the filled states of the shell that it acts on and raises the empty ones, so these figures depend on its size.", "In reality the 5f states of Cm are much changed by spin–orbit coupling and by correlation, which are left out, so their figures are only a rough guide.", "Densities of states are of both spins, and are converged to about 5%, except beside narrow peaks and in dips. Those at the Fermi level are averaged over about 0.1 eV, so beside a steep edge they take in its tail.", "The rest of the states lies in shells that aren't named, such as most elements' outer s, or in no orbital, as between the atoms. Most metals' empty p shells aren't projected on, so their neighbours' counts and shares take in part of that weight.", "The empty d shell of Ra is projected on for the shares, and not for the counts.", "The d shells of Ra and Cm are wide enough to take in part of the neighbours' states, so their weight in the filled states and at the Fermi level can be too high.", "The remaining notes are on the crystal's structure and ground state.", "Nearly all the compounds of Cm and Ra from which the hull is built are copies of like elements' compounds, so a missing competing phase is likelier than usual.", "r²SCAN+U can choose the wrong magnetic order, or give one to a crystal that really has none."], "caution": "The crystal's structure or ground state is in some doubt; see the notes after the results.", "values": {"filled_shells": {"Mn 3d": {"electrons_per_atom": 5.0, "centre_eV": -4.4, "lower_mark_eV": -6.4, "upper_mark_eV": -1.6}, "Cm 6d": {"electrons_per_atom": 1.2, "centre_eV": -4.32, "lower_mark_eV": -6.3, "upper_mark_eV": -2.4}, "Cm 5f": {"electrons_per_atom": 7.1, "centre_eV": -2.51, "lower_mark_eV": -3.7, "upper_mark_eV": -1.9}, "O 2p": {"electrons_per_atom": 5.0, "centre_eV": -3.92, "lower_mark_eV": -6.2, "upper_mark_eV": -2.0}}, "states_at_the_fermi_level_per_eV_per_atom": 0.078, "mean_states_per_eV_per_atom_in_ranges_from_the_fermi_level": {"−1.5 to 0 eV": 0.11, "−0.3 to 0 eV": 0.072, "0 to 0.3 eV": 0.091, "0 to 1.5 eV": 0.096}, "shares_at_the_fermi_level_percent": {"Mn 3d": 47, "O 2p": 43, "Cm 6d": 1, "Cm 5f": 1, "the rest": 7}, "states_at_the_fermi_level_per_eV_per_atom_of_its_element": {"Ra 6d": 0.003, "Mn 3d": 0.22, "Cm 6d": 0.006, "Cm 5f": 0.006, "O 2p": 0.058}}, "structure": {"cell": {"a": 3.944, "c": 20.395}, "sites": [["Ra", "2a", 0, 0, 0], ["Mn", "4e", 0, 0, 0.3977], ["Cm", "4e", 0, 0, 0.1827], ["O", "2b", 0, 0, 0.5], ["O", "4e", 0, 0, 0.293], ["O", "8g", 0, 0.5, 0.1107]], "relaxed_in": "r²SCAN+U (U = 1.7 eV on Mn)", "starting_structure": "a guess, made by putting other elements into another crystal's structure, with its cell estimated from like compounds, by learned potentials and a fit to DFT's volumes"}, "ground_state": {"method": "r²SCAN+U", "program": "our DFT code", "energy_above_hull_meV_per_atom": 21, "magnetic_order": "antiferromagnetic", "kind_of_order_is_decided_in_this_method": false}, "notes_on_the_results": {"notes": ["Within 1.5 eV of the Fermi level the density of states, per eV and atom and averaged over about 0.1 eV, is highest (0.25) at the lower end of that range. Within 1.5 eV of the Fermi level it is lowest (0.041) at the upper end of that range.", "The remaining notes are on the crystal's structure and ground state.", "The electrons with a U may settle in several states, and this is the lowest that a search found in this cell.", "The crystal comes out as a metal with its U, which suits insulators: a U favours moments, and an order of charges or orbitals that would open a gap can be missed."]}, "run_times": {"this_property": ["Our DFT code, r²SCAN+U single point with density of states, 2 runs (24 atoms, 243 k-points, 1,156-point k-mesh for the density of states, spin-polarised): 92 s to 1.7 min each on 16 vCPUs (Intel Xeon).", "Of these, the runs added for the analysis of the shells (methods run: r²SCAN+U) used 27 vCPU-minutes.", "Of these, the runs added for the analysis of the Fermi level (methods run: r²SCAN+U) used 25 vCPU-minutes.", "A calculation may also rest on runs that weren't added for it."]}}